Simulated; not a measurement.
{"formula": "Ba2InGeTe5", "space_group": "Cmc2_1", "property": "relaxed structure and formation energy", "method": {"name": "r²SCAN+rVV10", "program": "dft"}, "notes": ["A learned potential took the relaxation's first steps, and DFT finished it. No distortion of lower symmetry was looked for, except any that an order of spins or orbitals brings, so the crystal may be unstable against one.", "The values with spin–orbit coupling rest on a further run, with no atom moved. All the others leave it out.", "The hull is built from a list of measured and predicted phases of these elements, in the same method. Most of those were relaxed by a learned potential and then loosely by DFT, which in a few left the potential's cell as it was.", "The states at the Fermi level are averaged over about 0.1 eV.", "A label such as Ba1 counts that element's sites, in the structure's order.", "The formation energy is relative to bcc Ba, fcc In, diamond Ge and trigonal Te.", "Our list of phases has no other structure of this formula, so none was compared."], "values": {"formation_energy_eV_per_atom": -1.046, "energy_above_hull_meV_per_atom": 75, "cohesive_energy_eV_per_atom": 3.68, "band_gap_eV": 0.0, "states_at_fermi_level_per_eV_per_atom": 0.36, "unenhanced_sommerfeld_coefficient_mJ_per_K2_per_mol_of_atoms": 0.84, "density_g_per_cm3": 5.78, "volume_Å3_per_atom": 35.12, "magnetic_order": "none", "formation_energy_with_spin_orbit_eV_per_atom": -1.046, "band_gap_with_spin_orbit_eV": 0.0, "states_at_fermi_level_with_spin_orbit_per_eV_per_atom": 0.35, "dimensions_of_bonding": 3, "is_polar": true, "nearest_neighbours_Å": {"Ge–Te": 2.66, "In–Te": 2.77, "Ba–Te": 3.46}, "neighbours": {"Ba1": "8 Te at 3.46 to 3.80 Å", "Ba2": "8 Te at 3.48 to 3.72 Å", "In": "4 Te (1 at 2.77, 2 at 2.79 and 1 at 2.87 Å) [InTe₄ tetrahedron, angles 100 to 112°]", "Ge": "5 Te (1 at 2.66, 2 at 2.92 and 2 at 3.12 Å) [GeTe₅ square pyramid]", "Te1": "2 In at 2.79 Å (109° apart) and 2 Ba at 3.60 and 3.70 Å", "Te2": "2 Ge at 2.92 Å (102° apart) and 3 Ba (1 at 3.47 and 2 at 3.58 Å)", "Te3": "1 In at 2.87 Å, 2 Ge at 3.12 Å and 3 Ba (1 at 3.72 and 2 at 3.80 Å)", "Te4": "1 Ge at 2.66 Å and 4 Ba (2 at 3.47 and 2 at 3.49 Å)", "Te5": "1 In at 2.77 Å and 4 Ba (2 at 3.46 and 2 at 3.48 Å)"}, "lowest_mixture_of_other_formulas": [{"formula": "Ba2Ge2Te5", "space_group": "Pna2_1", "share_of_atoms": 0.5, "formation_energy_eV_per_atom": -1.027, "structure_is_from": "the Materials Project"}, {"formula": "BaIn2Te4", "space_group": "Cccm", "share_of_atoms": 0.389, "formation_energy_eV_per_atom": -0.959, "structure_is_from": "the Materials Project"}, {"formula": "BaTe", "space_group": "Fm-3m", "share_of_atoms": 0.111, "formation_energy_eV_per_atom": -2.114, "structure_is_from": "the Materials Project"}], "energy_above_that_mixture_meV_per_atom": 75}, "structure": {"cell": {"a": 4.535, "b": 20.713, "c": 13.461}, "sites": [["Ba", "4a", 0, 0.1131, 0], ["Ba", "4a", 0, 0.1253, 0.3847], ["In", "4a", 0, 0.4277, 0.238], ["Ge", "4a", 0, 0.2299, 0.6653], ["Te", "4a", 0, 0.0468, 0.6234], ["Te", "4a", 0, 0.2795, 0.0287], ["Te", "4a", 0, 0.2994, 0.3175], ["Te", "4a", 0, 0.3574, 0.6899], ["Te", "4a", 0, 0.4992, 0.4115]], "relaxed_in": "r²SCAN+rVV10", "before_relaxation": {"source": "a calculated one from the Alexandria database", "space_group": "Cmc2_1", "cell": {"a": 4.624, "b": 21.082, "c": 13.489}, "sites": [["Ba", "4a", 0, 0.1126, 0], ["Ba", "4a", 0, 0.1246, 0.3826], ["In", "4a", 0, 0.4273, 0.2359], ["Ge", "4a", 0, 0.2301, 0.6619], ["Te", "4a", 0, 0.0478, 0.6205], ["Te", "4a", 0, 0.2778, 0.0236], ["Te", "4a", 0, 0.2985, 0.3122], ["Te", "4a", 0, 0.3571, 0.6886], ["Te", "4a", 0, 0.4987, 0.4114]]}}, "notes_on_the_results": {"notes": ["Through its 8 Te, Ba1 shares faces with 3 Ba, edges with 3 Ba, 2 In and 3 Ge, and corners with 4 Ba, 2 In and 2 Ge. Through its 8 Te, Ba2 shares faces with 3 Ba, edges with 3 Ba and 3 Ge, and corners with 4 Ba, 5 In and 2 Ge. Through its 4 Te, In shares edges with 2 Ba, and corners with 7 Ba, 2 In (In–Te–In 109°) and 2 Ge. Through its 5 Te, Ge shares edges with 6 Ba and 2 Ge, and corners with 4 Ba and 2 In.", "No lower state came from starting with parallel or opposed spins. The first, coarse run had moments, which died in the relaxation."], "on_the_method": {"known_error": "On compounds with a large volume per atom in our tests, it missed measured formation enthalpies by 0.06 eV per atom and volumes by 1.7% on average. Its competing phases and elements may have used any of our builds. Put on one zero, their energies agreed within 0.13 meV per atom in nine of ten, but about one magnetic run in fifty ended in another state."}}, "run_times": {"relaxation_and_ground_state": ["The learned potential PET-MAD, first guess at the structure, which DFT may not use (18 atoms): 8 s on 4 vCPUs (AMD EPYC).", "r²SCAN+rVV10 single point (18 atoms, 20 k-points, spin-polarised): 58 s on 4 vCPUs (Intel Xeon).", "r²SCAN+rVV10 single point, 9 runs (light settings): from 12 s to 84 s (both of those: 18 atoms, 81 k-points, spin-polarised) on 16 vCPUs, summing to 5.7 min.", "r²SCAN+rVV10 relaxation, 3 runs (18 atoms): from 62 s (144 k-points, 7 steps) to 8.8 min (81 k-points, spin-polarised, 10 steps) on 16 vCPUs, summing to 14 min.", "r²SCAN+rVV10 single point with band energies (18 atoms, 80 k-points, bands at 99 k-points): 73 s on 16 vCPUs (AMD EPYC).", "r²SCAN+rVV10 single point with density of states (18 atoms, 60 k-points, 480-point k-mesh for the density of states): 23 s on 16 vCPUs (AMD EPYC).", "r²SCAN+rVV10+SOC single point with density of states (18 atoms, 60 k-points, 480-point k-mesh for the density of states): 89 s on 16 vCPUs (AMD EPYC).", "Together these used 6.1 vCPU-hours."]}}